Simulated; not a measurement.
{"formula": "Ag2Ga4Al3", "space_group": "C2/m", "property": "Bader charges", "method": {"name": "r²SCAN, with Bader's analysis of the density", "program": "our DFT code", "known_error": "In our tests on over 100 crystals, our DFT code's and VASP's mean charges of an element differed by 0.01 e in the median, and by about 0.3 e at most, in perchlorates, where our DFT code's match a calculation with all the electrons."}, "notes": ["Sites are numbered by element in the order of the structure's list, and are given only where an element's atoms differ by 0.05 e or more.", "A Bader charge is not an oxidation state: in a salt it's usually smaller, and in an alloy it also counts how the atoms share the space.", "Our own script averages the atoms' charges, and gives any maximum of the density on a bond between two like atoms of a non-metal or metalloid to those atoms.", "Electrons between the atoms, as in an electride, count as an atom's unless the density has a maximum there."], "caution": "The crystal's structure or ground state is in some doubt; see the notes after the results.", "structure": {"cell": {"a": 18.768, "b": 2.849, "c": 6.809, "beta": 118.08}, "sites": [["Ag", "4i", 0.3735, 0, 0.6863], ["Ga", "4i", 0.2035, 0, 0.692], ["Ga", "4i", 0.4633, 0, 0.2913], ["Al", "2a", 0, 0, 0], ["Al", "4i", 0.1635, 0, 0.0202]], "relaxed_in": "r²SCAN", "starting_structure": "a calculated one from the Alexandria database"}, "values": {"mean_charges_e": {"Ag": -0.62, "Ga": -0.34, "Al": 0.87}, "charges_of_unlike_sites_e": {"Ga1": -0.29, "Ga2": -0.4}, "mean_basin_volumes_Å3": {"Ag": 21.1, "Ga": 20.3, "Al": 12.3}}, "ground_state": {"method": "r²SCAN", "program": "our DFT code", "energy_above_hull_meV_per_atom": 79, "magnetic_order": "none"}, "notes_on_the_results": {"notes": ["The remaining notes are on the crystal's structure and ground state.", "The crystal's relaxation moved far from the starting structure."]}, "run_times": {"this_property": ["Our DFT code, r²SCAN single point with Bader charges (9 atoms, 648 k-points): 16 s on 16 vCPUs (Intel Xeon)."]}}